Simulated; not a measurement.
{"formula": "InCrSeF2", "space_group": "P4/mmm", "property": "electric field gradients and quadrupole couplings", "method": {"name": "r²SCAN", "program": "dft", "known_error": "In our tests on 74 crystals, none a known magnet or with a U, 83 quadrupole couplings lay typically 10% from the measured ones, but small ones can be far off, and in four salts with nearly degenerate d orbitals Fe's Mössbauer splittings were mostly 1.6 to 3 times too large."}, "notes": ["The gradients are for atoms at rest. Vzz is the tensor's principal value of largest size. A coupling is the size of eQVzz/h, for the isotope's tabulated quadrupole moment Q (Stone, IAEA, INDC(NDS)-0833, 2021).", "Spin–orbit coupling is left out, which can move the gradients at and beside In. In our tests it moved some heavy elements' by next to nothing, and Bi's in Bi₂Se₃ by over half.", "The gradients are those of the magnetic state, whose order, uneven filling of the orbitals or slight distortion can give a site a gradient or an asymmetry that the structure's symmetry forbids. Where it makes a site's atoms differ, the largest is given. An NQR line leaves out the hyperfine field of that order, which would split it.", "The remaining notes are on the crystal's structure and ground state.", "Without a U, r²SCAN can turn an insulating oxide or halide with moments into a metal.", "r²SCAN can give a metal moments that are too large, or that the real one lacks, and can choose the wrong order."], "caution": "Some of these results are doubtful; see the notes after them.", "structure": {"cell": {"a": 4.016, "c": 5.492}, "sites": [["In", "1a", 0, 0, 0], ["Cr", "1d", 0.5, 0.5, 0.5], ["Se", "1c", 0.5, 0.5, 0], ["F", "2e", 0, 0.5, 0.5]], "relaxed_in": "r²SCAN", "starting_structure": "a calculated one from the Alexandria database"}, "values": {"sites": {"In": {"Vzz_1e21_V_per_m2": 24.5, "asymmetry": 0.0, "Vzz_axis": "along c", "isotope": "115In", "quadrupole_coupling_size_MHz": 458, "highest_NQR_line_MHz": 76.4}, "Cr": {"Vzz_1e21_V_per_m2": -3.77, "asymmetry": 0.0, "isotope": "53Cr", "quadrupole_coupling_size_MHz": 13.7, "highest_NQR_line_MHz": 6.84}, "Se": {"Vzz_1e21_V_per_m2": -9.18, "asymmetry": 0.0}, "F": {"Vzz_1e21_V_per_m2": 11.4, "asymmetry": 0.04}}}, "ground_state": {"method": "r²SCAN", "program": "dft", "energy_above_hull_meV_per_atom": 157, "magnetic_order": "ferromagnetic"}, "notes_on_the_results": {"notes": ["By Löwdin's projections, In's p orbital along the axis of Vzz holds 0.20 electrons, and the two across it 0.49 each on average. These counts move charge from anions to cations, so they compare only between sites with like neighbours, and to about 0.03 electron. In our tests such counts followed large changes of a gradient, but not always those of about 10%.", "At Cr, Se and F, a coarser mesh of k-points may change the gradient by up to a quarter, or by 0.04 × 10²¹ V/m² where it is small."]}, "run_times": {"this_property": ["r²SCAN single point with electric field gradients (5 atoms, 4,400 k-points, spin-polarised): 31 s on 16 vCPUs (AMD EPYC).", "r²SCAN single point with electric field gradients (5 atoms, 1,936 k-points, spin-polarised): 75 s on 4 vCPUs (Intel Xeon).", "r²SCAN single point (5 atoms, 1,008 k-points, spin-polarised): 21 s on 4 vCPUs (AMD EPYC).", "Together these used 15 vCPU-minutes."]}}